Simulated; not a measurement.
{"formula": "Sr6Pt2Ag", "space_group": "P-31m", "property": "Bader charges", "method": {"name": "r²SCAN, with Bader's analysis of the density", "program": "our DFT code", "known_error": "In our tests on over 100 crystals, our DFT code's and VASP's mean charges of an element differed by 0.01 e in the median, and by about 0.3 e at most, in perchlorates, where our DFT code's match a calculation with all the electrons."}, "notes": ["A Bader charge is not an oxidation state: in a salt it's usually smaller, and in an alloy it also counts how the atoms share the space.", "Our own script averages the atoms' charges, and gives any maximum of the density on a bond between two like atoms of a non-metal or metalloid to those atoms.", "Electrons between the atoms, as in an electride, count as an atom's unless the density has a maximum there.", "The values leave out spin–orbit coupling."], "structure": {"cell": {"a": 7.573, "c": 7.215}, "sites": [["Sr", "6k", 0.3454, 0, 0.2348], ["Pt", "2c", "1/3", "2/3", 0], ["Ag", "1b", 0, 0, 0.5]], "relaxed_in": "r²SCAN", "starting_structure": "a calculated one from the Alexandria database"}, "values": {"mean_charges_e": {"Sr": 1.12, "Pt": -2.25, "Ag": -2.23}, "mean_basin_volumes_Å3": {"Sr": 30.4, "Pt": 53.0, "Ag": 70.0}}, "ground_state": {"method": "r²SCAN", "program": "our DFT code", "energy_above_hull_meV_per_atom": 38, "magnetic_order": "none"}, "run_times": {"this_property": ["Our DFT code, r²SCAN single point with Bader charges (9 atoms, 7×7×7 k-mesh): 25 s on 4 vCPUs (AMD EPYC)."]}}